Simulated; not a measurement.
{"formula": "Ag3Zn4In", "space_group": "Pmma", "property": "relaxed structure and formation energy", "method": {"name": "r²SCAN", "program": "dft", "known_error": "On alloys and other crystals with few anions or none in our tests, it missed measured formation enthalpies by 0.05 eV per atom and volumes by 1.5% on average. Its competing phases and elements may have used any of our builds. Put on one zero, their energies agreed within 0.13 meV per atom in nine of ten, but about one magnetic run in fifty ended in another state."}, "notes": ["A learned potential took the relaxation's first steps, and DFT finished it. No distortion of lower symmetry was looked for, except any that an order of spins or orbitals brings, so the crystal may be unstable against one.", "The hull is built from a list of measured and predicted phases of these elements, in the same method. Most of those were relaxed by a learned potential and then loosely by DFT, which in a few left the potential's cell as it was.", "In our tests the cohesive energies of 22 transition metals missed by 0.4 eV per atom on average, and a compound carries its elements' errors in proportion.", "The states at the Fermi level are averaged over about 0.1 eV.", "A label such as Ag1 counts that element's sites, in the structure's order.", "The formation energy is relative to fcc Ag, hcp Zn and tetragonal In.", "Our list of phases has no other structure of this formula, so none was compared."], "structure": {"cell": {"a": 9.055, "b": 5.811, "c": 4.997}, "sites": [["Ag", "2a", 0, 0, 0], ["Ag", "2e", 0.25, 0, 0.3422], ["Ag", "2f", 0.25, 0.5, 0.3638], ["Zn", "4h", 0, 0.2373, 0.5], ["Zn", "4k", 0.25, 0.2336, 0.826], ["In", "2b", 0, 0.5, 0]], "relaxed_in": "r²SCAN", "before_relaxation": {"source": "a calculated one from the Alexandria database", "space_group": "Pmma", "cell": {"a": 9.142, "b": 6.037, "c": 4.965}, "sites": [["Ag", "2a", 0, 0, 0], ["Ag", "2e", 0.25, 0, 0.3497], ["Ag", "2f", 0.25, 0.5, 0.3695], ["Zn", "4h", 0, 0.2354, 0.5], ["Zn", "4k", 0.25, 0.2335, 0.8365], ["In", "2b", 0, 0.5, 0]]}}, "values": {"formation_energy_eV_per_atom": 0.015, "energy_above_hull_meV_per_atom": 67, "cohesive_energy_eV_per_atom": 2.1, "band_gap_eV": 0.0, "states_at_fermi_level_per_eV_per_atom": 0.25, "unenhanced_sommerfeld_coefficient_mJ_per_K2_per_mol_of_atoms": 0.59, "density_g_per_cm3": 8.84, "volume_Å3_per_atom": 16.44, "magnetic_order": "none", "dimensions_of_bonding": 3, "is_polar": false, "nearest_neighbours_Å": {"Zn–Zn": 2.72, "Ag–Zn": 2.77, "Zn–In": 2.88}, "neighbours": {"Ag1": "8 Zn (4 at 2.78 and 4 at 2.85 Å), 2 Ag at 2.84 Å and 2 In at 2.91 Å [cuboctahedron]", "Ag2": "8 Zn (6 at 2.77 and 2 at 2.92 Å) and 4 Ag (2 at 2.84 and 2 at 2.91 Å) [anticuboctahedron]", "Ag3": "8 Zn (2 at 2.78, 4 at 2.81 and 2 at 3.10 Å), 2 In at 2.90 Å and 2 Ag at 2.91 Å [anticuboctahedron]", "Zn1": "4 Zn (1 at 2.76, 2 at 2.79 and 1 at 3.05 Å), 6 Ag (2 at 2.77, 2 at 2.81 and 2 at 2.85 Å) and 2 In at 2.93 Å [cuboctahedron]", "Zn2": "4 Zn (1 at 2.72, 2 at 2.79 and 1 at 3.10 Å), 6 Ag at 2.77 to 3.10 Å and 2 In at 2.88 Å [anticuboctahedron]", "In": "8 Zn (4 at 2.88 and 4 at 2.93 Å) and 4 Ag (2 at 2.90 and 2 at 2.91 Å) [cuboctahedron]"}, "lowest_mixture_of_other_formulas": [{"formula": "AgZn2", "space_group": "Fd-3m", "share_of_atoms": 0.487, "formation_energy_eV_per_atom": -0.048, "structure_is_by_analogy": true}, {"formula": "Ag6Zn7", "space_group": "R-3m", "share_of_atoms": 0.325, "formation_energy_eV_per_atom": -0.052, "structure_is_from": "Alexandria"}, {"formula": "AgIn2", "space_group": "Fm-3m", "share_of_atoms": 0.188, "formation_energy_eV_per_atom": -0.066, "structure_is_by_analogy": true}], "energy_above_that_mixture_meV_per_atom": 67}, "notes_on_the_results": {"notes": ["The AgIn₂ in the mixture lies 19 meV per atom below a measured form, which is in space group I4/mcm (COD 1509415).", "No lower state came from starting with parallel spins."]}, "run_times": {"relaxation_and_ground_state": ["The learned potential PET-MAD, first guess at the structure, which DFT may not use (16 atoms): 7 s on 4 vCPUs (AMD EPYC).", "r²SCAN single point, 2 runs (16 atoms): 29 s (120 k-points, light settings) and 32 s (36 k-points, spin-polarised) on 4 vCPUs (Intel Xeon).", "r²SCAN single point, 3 runs (16 atoms): from 13 s (120 k-points, spin-polarised, light settings) to 17 s (336 k-points) on 16 vCPUs (Intel Xeon), summing to 46 s.", "r²SCAN relaxation, 2 runs (16 atoms, 5 steps): 16 s (150 k-points) and 42 s (336 k-points) on 16 vCPUs (Intel Xeon).", "r²SCAN single point with band energies (16 atoms, 180 k-points, bands at 170 k-points): 34 s on 16 vCPUs (Intel Xeon).", "Together these used 41 vCPU-minutes."]}}